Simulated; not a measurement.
{"property": "adsorption energy", "adsorbate": "SF4", "adsorbate_name": "sulfur tetrafluoride", "adsorbate_formula": "F4S", "surface": "bare monoclinic ZrO₂(-111)", "series": ["Adsorption of fluorinating gases on bare monoclinic ZrO₂(-111), changing the gas", "Adsorption of compounds of S on bare monoclinic ZrO₂(-111), changing the ligands", "Adsorption of the compounds MF4 on bare monoclinic ZrO₂(-111), changing the central atom M", "Adsorption of SF4 on bare oxides, changing the oxide"], "definition": "The energy of the slab with one adsorbate, less those of the relaxed clean slab and the free adsorbate, so that a negative one means binding. It has no zero-point, thermal or spin–orbit term.", "method": "Plane-wave PAW DFT, with a dipole correction and Gaussian smearing of 0.01 eV, extrapolated to none. r²SCAN+rVV10 relaxed the slabs at a cutoff of 570 eV with the Γ point. rev-vdW-DF2, RPBE-D3, HSE06-D3 and ωB97M-V are self-consistent single points on those structures, at 510 eV (570 for ωB97M-V). D3 is the dftd3 library's, with zero damping for RPBE and Becke–Johnson damping for HSE06. The free adsorbate is in a box, at Γ. The DFT code's cutoffs are the middle of a smooth edge, and its single points have its search for lower electronic states. The slab's runs have no spin, and that with the adsorbate was tested for a magnetic state.", "slab": "The slab was cut from the bulk crystal, with 3 trilayers, of which the lowest is held. Its back is bare and relaxed. Its cell has 72 O and 36 Zr, and one adsorbate on one side, which is 0.75 per nm².", "search": "The learned potential PET-MAD with D3 and another learned potential proposed poses from 208 starts and 48 further moves. DFT took a few steps in 18 trials, and went on to relax 9. The search was for the whole molecule, and didn't look for its reactions, whose products may lie much lower. Starts were put in contact, so a barrier may lie between the gas and a structure here.", "known_errors": "Against 25 measured energies of small molecules on bare MgO, TiO₂ and ZnO, r²SCAN+rVV10 passed our check. It missed them by 0.12 eV on average (20% of their mean), always binding too strongly, and changes between like cases by 0.08 eV (23%). The other methods' errors in the energies were 9% in rev-vdW-DF2, 17% in RPBE-D3, 24% in HSE06-D3 and 19% in ωB97M-V. None of those adsorbates had F or S, so this case counts as unchecked. In 76 adsorptions of molecules on silicon and, less often, its oxide and nitride, mostly weak ones, the mean differences from our values corrected to CCSD(T) were 8% (0.05 eV) for r²SCAN+rVV10, 10% for rev-vdW-DF2, 12% for ωB97M-V, 15% for RPBE-D3 and 17% for HSE06-D3. In 70 random cases, two searches that were at least as thorough as this one differed by over 0.05 eV in five (by up to 1.2 eV, or about 50%), and in a sixth only one of them found a minimum with the molecule whole. So a lower structure is missed in a few per cent or more. In 25 cases, 1.3 to 2 times the area moved the energy by 0.02 eV on average (1%), and 0.19 at most. In 27 cases on nine crystalline faces, a slab half as thick again moved it by 0.01 eV on average (1%) and 0.08 at most, but on rutile TiO₂(110) the thickness moved it by up to 0.3 eV (12%).", "adsorption_energy_eV": {"r²SCAN+rVV10": -0.93, "rev-vdW-DF2": -0.78, "RPBE-D3": -0.45, "HSE06-D3": -0.76, "ωB97M-V": -0.82}, "agreement": "The 5 functionals agree on the sign. They span 0.48 eV, or 52% of r²SCAN+rVV10's value.", "lower_product_from_another_start": {"about": "So in r²SCAN+rVV10 the whole adsorbate is at best metastable. The barrier to this wasn't calculated and may be high, and other products may lie lower.", "binding": "It is split into F3S (bonded to the surface's O and Zr) and F (bonded to the surface's Zr). Within the adsorbate 1 S–F bond opened. Within the slab 1 Zr–O bond opened.", "energy_from_the_same_zero_eV": {"r²SCAN+rVV10": -3.04, "rev-vdW-DF2": -2.66, "RPBE-D3": -2.26, "HSE06-D3": -2.97, "ωB97M-V": -3.02}}, "log10_of_the_desorption_rate_per_s": {"about": "Only an estimate, which takes the binding energy for the barrier. Its prefactor of 1e16 per second is assumed, and could be off by two or three powers of ten. Each 0.1 eV of error in the energy is about another, and r²SCAN+rVV10 mostly binds too strongly, so the true rate is probably higher, and may lie outside the range. A reaction may come first.", "150 °C": {"r²SCAN+rVV10": 5, "range_over_the_functionals": [5, 11]}, "300 °C": {"r²SCAN+rVV10": 8, "range_over_the_functionals": [8, 12]}}, "in_r²SCAN+rVV10": {"geometry": {"about": "A bond here is a distance within 0.4 Å of the sum of two covalent radii, or 0.3 Å with H.", "binding": "1 of its F is bonded to 1 Zr of the surface.", "bonds_to_the_surface": {"adsorbate F (which had bonds to 1 S) to surface Zr (which had bonds to 6 O)": {"ang": [2.19], "bond_index_ICOBI": [0.32]}}, "height_of_its_lowest_F_over_the_outermost_O_ang": 1.13, "its_most_changed_bonds_free_and_adsorbed_ang": {"S–F": [[1.662, 1.93], [1.663, 1.615], [1.562, 1.593], [1.562, 1.578]]}, "largest_move_in_the_slab_but_for_H_ang": {"O": 0.28}, "shortest_distance_to_its_periodic_images_ang": 8.81}, "parts_of_the_energy_eV": {"straining_the_slab": 0.34, "straining_the_adsorbate": 0.57, "joining_the_two_in_those_shapes": -1.84}, "rVV10's_term_within_the_whole_eV": -0.32, "bader_charges_e": {"net_on_the_adsorbate's_atoms": -0.14, "at_its_closest_bonds_before_and_after": {"adsorbate F (which had bonds to 1 S)": [-0.66, -0.67], "surface Zr (which had bonds to 6 O)": [2.65, 2.69]}}, "dipole_of_the_free_adsorbate_debye": 0.59, "shift_of_the_vacuum_level_on_adsorption_eV": 0.0, "vibrations": {"about": "Harmonic and unscaled. The slab is fixed but for atoms bonded to the adsorbate (unless 6.5 or more times as heavy as their partner), so some modes are partly the slab's. The zero-point change is with all of it fixed. The adsorbed list has only modes with over 12% of their kinetic energy on the adsorbate. Modes against the surface are rough, and those under 100 cm⁻¹ aren't listed.", "free_per_cm": [860, 828, 718, 537, 518, 509, 451, 339, 217], "adsorbed_per_cm": [780, 745, 692, 510, 463, 410, 351, 334, 297, 262, 217, 184, 166, 106], "change_of_zero_point_energy_on_adsorption_eV": 0.02}, "structure": {"about": "In Å, from the slab's nearest atom, with z along the outward normal.", "cell_ang": [[11.97, 0.0, 0.0], [-4.981, 11.115, 0.0], [0.0, 0.0, 30.0]], "adsorbate": ["S 2.10 0.75 2.50", "F 1.81 0.58 4.04", "F 2.59 -0.75 2.35", "F 3.63 1.19 2.77", "F 0.36 -0.02 2.16"], "nearest_atoms_of_the_slab": ["Zr 0.00 0.00 0.00", "O 2.15 0.60 0.17", "O -1.19 -1.58 0.56", "O 2.23 3.15 1.03", "Zr 3.23 -1.21 -0.39", "O 5.18 2.22 0.56", "O -0.56 2.17 0.51", "O 1.26 -1.74 -0.07", "O 5.10 -1.61 0.48", "Zr 3.32 2.30 -0.42", "O -1.98 0.49 -0.86", "Zr 6.33 0.30 0.13", "O 1.55 -4.25 1.03"]}}, "orbital_levels_from_the_vacuum_eV": {"about": "A thin slab's edges differ from a thick crystal's, and may be those of either face. An empty level within 1.2 eV of the vacuum is left out.", "r²SCAN+rVV10": {"clean_slab_over_the_whole_zone": {"highest_filled": -6.85, "lowest_empty": -2.74}, "free_adsorbate": {"highest_filled": -8.72, "lowest_empty": -3.04}, "with_the_adsorbate_on_the_mesh": {"highest_filled": -6.88, "lowest_empty": -3.21, "shares_of_those_on_the_adsorbate": [0.0, 0.78]}}, "HSE06": {"clean_slab_over_the_whole_zone": {"highest_filled": -7.54, "lowest_empty": -2.34}, "free_adsorbate": {"highest_filled": -9.65, "lowest_empty": -2.61}, "with_the_adsorbate_on_the_mesh": {"highest_filled": -7.57, "lowest_empty": -2.78, "shares_of_those_on_the_adsorbate": [0.0, 0.77]}}}, "runs_below": "They are those on the slab with its adsorbate, and any that ran out of memory. The references' had like inputs, and are left out with their warnings. The first steps were stopped after six on purpose, which the DFT code can call a failure.", "run_times": ["relaxations with a learned potential, and not DFT (113 atoms): 33 s on one shared H100.", "search for poses with the learned potential PET-MAD-S 1.6.0 and D3 (113 atoms): 1,385 s on 16 vCPUs (AMD EPYC).", "r²SCAN+rVV10 first steps from several poses in the DFT code, 5 runs (113 atoms): 246 to 783 s each on 8 vCPUs (Intel Xeon).", "r²SCAN+rVV10 relaxation, 9 runs (113 atoms): 176 to 621 s each on 8 vCPUs (AMD EPYC, Intel Xeon).", "r²SCAN+rVV10 forces at displaced structures, for vibrations, in the DFT code (113 atoms): 3,150 s on 8 vCPUs (Intel Xeon).", "r²SCAN+rVV10 single point, 2 runs (113 atoms): 397 to 428 s each on 8 vCPUs (Intel Xeon).", "rev-vdW-DF2 and RPBE single points, 2 runs (113 atoms): 69 to 184 s each on 8 vCPUs (AMD EPYC, Intel Xeon).", "HSE06 single point, 2 runs (113 atoms): 880 to 1,663 s each on 8 vCPUs (Intel Xeon).", "run in the DFT code that needed more memory, 2 runs: 1,251 to 3,676 s each on 8 vCPUs (AMD EPYC, Intel Xeon).", "ωB97M-V single point, 2 runs (113 atoms): 974 to 1,279 s each on 16 vCPUs (AMD EPYC)."]}